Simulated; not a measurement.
{"formula": "Fe2Pu3N6", "space_group": "I4/mmm", "property": "band gap", "method": {"name": "HSE06, without phonons or spin–orbit coupling", "program": "dft", "known_error": "In our tests HSE06 left no gap in two magnets that are measured to have one of about 1 eV or more."}, "notes": ["The calculation keeps the crystal's symmetry, so it could miss a gap that needs orbitals or charges to order, or atoms to pair.", "The remaining notes are on the crystal's structure and ground state.", "A partly filled 5f shell has several states in r²SCAN, and a calculation can end in one that is up to 0.1 eV per atom above the lowest, with another gap and another ranking of the magnetic orders. In our tests, r²SCAN's volumes for metals with moments on plutonium ran from 6% too small to 10% too large.", "The ground state's moments on plutonium are the spins alone, without the orbital moments that spin–orbit coupling brings. The real moments on plutonium, and their order, may be quite different, and in many such metals they vanish.", "DFT can miss strong correlation in the 5f bands of plutonium, so the real states at the Fermi level may be quite different.", "r²SCAN can give a metal moments that are too large, or that the real one lacks, and can choose the wrong order."], "caution": "Some of these results are doubtful; see the notes after them.", "values": {"band_gap_eV": 0.0}, "structure": {"cell": {"a": 3.734, "c": 18.605}, "sites": [["Fe", "4e", 0, 0, 0.3968], ["Pu", "2a", 0, 0, 0], ["Pu", "4e", 0, 0, 0.1771], ["N", "4e", 0, 0, 0.2993], ["N", "8g", 0, 0.5, 0.0848]], "relaxed_in": "r²SCAN", "starting_structure": "a calculated one from the Alexandria database"}, "ground_state": {"method": "r²SCAN", "program": "dft", "energy_above_hull_meV_per_atom": 0, "band_gap_eV": 0.0, "band_gap_with_spin_orbit_eV": 0.0, "magnetic_order": "ferrimagnetic"}, "notes_on_the_results": {"notes": ["Neither spin has a gap at the Fermi level in HSE06.", "HSE06's state is the lower of two that were found with the d or f orbitals filled differently, by 63 meV per atom.", "The moments change markedly in HSE06: one on Fe is 2.90 μB, against 1.71 μB in r²SCAN.", "The remaining notes are on the crystal's structure and ground state.", "Spin–orbit coupling takes the ground state's density of states at the Fermi level from 0.40 to 0.49 per eV per atom."]}, "run_times": {"this_property": ["HSE06 single point with band energies, 4 runs (11 atoms, 147 k-points, bands at 8 k-points, spin-polarised): 7.6 to 25 min each on 16 vCPUs (Intel Xeon), summing to 55 min.", "PBEsol+U single point, 11 runs (11 atoms, 25 k-points, spin-polarised): 10 s to 2.2 min each on 4 vCPUs (Intel Xeon), summing to 6.7 min.", "PBEsol+U search for the lowest filling of the orbitals (11 atoms, 25 k-points, spin-polarised, light settings): 78 s on 4 vCPUs (Intel Xeon).", "Together these used 15 vCPU-hours."]}}